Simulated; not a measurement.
{"formula": "Sc3IrCu2", "space_group": "P-3m1", "property": "relaxed structure and formation energy", "method": {"name": "r²SCAN", "program": "dft", "known_error": "On alloys and other crystals with few anions or none in our tests, it missed measured formation enthalpies by 0.05 eV per atom and volumes by 1.5% on average. Its competing phases and elements may have used any of our builds. Put on one zero, their energies agreed within 0.13 meV per atom in nine of ten, but about one magnetic run in fifty ended in another state."}, "notes": ["A learned potential took the relaxation's first steps, and DFT finished it. No distortion of lower symmetry was looked for, except any that an order of spins or orbitals brings, so the crystal may be unstable against one.", "The values with spin–orbit coupling rest on a further run, with no atom moved. All the others leave it out.", "The hull is built from a list of measured and predicted phases of these elements, in the same method. Most of those were relaxed by a learned potential and then loosely by DFT, which in a few left the potential's cell as it was.", "In our tests the cohesive energies of 22 transition metals missed by 0.4 eV per atom on average, and a compound carries its elements' errors in proportion.", "The states at the Fermi level are averaged over about 0.1 eV.", "A label such as Sc1 counts that element's sites, in the structure's order.", "The formation energy is relative to hcp Sc (ferromagnetic in r²SCAN, unlike the real metal; the moments lower that metal by about 40 meV per Sc atom), fcc Ir and fcc Cu.", "Our list of phases has no other structure of this formula, so none was compared."], "structure": {"cell": {"a": 4.561, "c": 11.196}, "sites": [["Sc", "2c", 0, 0, 0.2476], ["Sc", "2d", "1/3", "2/3", 0.0833], ["Sc", "2d", "1/3", "2/3", 0.586], ["Ir", "2d", "1/3", "2/3", 0.8338], ["Cu", "1a", 0, 0, 0], ["Cu", "1b", 0, 0, 0.5], ["Cu", "2d", "1/3", "2/3", 0.3335]], "relaxed_in": "r²SCAN", "before_relaxation": {"source": "a calculated one from the Alexandria database", "space_group": "P-3m1", "cell": {"a": 4.592, "c": 11.272}, "sites": [["Sc", "2c", 0, 0, 0.247], ["Sc", "2d", "1/3", "2/3", 0.0836], ["Sc", "2d", "1/3", "2/3", 0.5867], ["Ir", "2d", "1/3", "2/3", 0.834], ["Cu", "1a", 0, 0, 0], ["Cu", "1b", 0, 0, 0.5], ["Cu", "2d", "1/3", "2/3", 0.3351]]}}, "values": {"formation_energy_eV_per_atom": -0.589, "energy_above_hull_meV_per_atom": 0, "cohesive_energy_eV_per_atom": 5.09, "band_gap_eV": 0.0, "states_at_fermi_level_per_eV_per_atom": 0.59, "unenhanced_sommerfeld_coefficient_mJ_per_K2_per_mol_of_atoms": 1.38, "density_g_per_cm3": 7.48, "volume_Å3_per_atom": 16.81, "magnetic_order": "none", "formation_energy_with_spin_orbit_eV_per_atom": -0.586, "band_gap_with_spin_orbit_eV": 0.0, "states_at_fermi_level_with_spin_orbit_per_eV_per_atom": 0.58, "dimensions_of_bonding": 3, "is_polar": false, "nearest_neighbours_Å": {"Sc–Cu": 2.77, "Sc–Ir": 2.77}, "neighbours": {"Sc1": "5 Cu (1 at 2.77, 3 at 2.80 and 1 at 2.83 Å), 3 Ir at 2.79 Å and 6 Sc (3 at 3.21 and 3 at 3.23 Å)", "Sc2": "4 Ir at 2.79 Å, 4 Cu (3 at 2.79 and 1 at 2.80 Å) and 6 Sc (3 at 3.21 and 3 at 3.23 Å)", "Sc3": "1 Ir at 2.77 Å, 7 Cu (3 at 2.78, 3 at 2.80 and 1 at 2.83 Å) and 6 Sc (3 at 3.23 and 3 at 3.26 Å)", "Ir": "8 Sc (1 at 2.77 and 7 at 2.79 Å) and 6 Cu (3 at 3.22 and 3 at 3.23 Å)", "Cu1": "8 Sc (2 at 2.77 and 6 at 2.79 Å) and 6 Ir at 3.22 Å", "Cu2": "8 Sc (6 at 2.80 and 2 at 2.83 Å) and 6 Cu at 3.23 Å", "Cu3": "8 Sc (3 at 2.78, 4 at 2.80 and 1 at 2.83 Å), 3 Cu at 3.23 Å and 3 Ir at 3.23 Å"}, "lowest_mixture_of_other_formulas": [{"formula": "Sc4IrCu3", "space_group": "R-3m", "share_of_atoms": 0.667, "formation_energy_eV_per_atom": -0.511, "structure_is_by_analogy": true}, {"formula": "Sc2IrCu", "space_group": "Fm-3m", "share_of_atoms": 0.333, "formation_energy_eV_per_atom": -0.741, "structure_is_from": "the Materials Project"}], "energy_above_that_mixture_meV_per_atom": -2}, "notes_on_the_results": {"notes": ["The relaxed crystal is itself among the listed phases, one from Alexandria.", "No lower state came from starting with parallel or opposed spins."]}, "run_times": {"relaxation_and_ground_state": ["The learned potential PET-MAD, first guess at the structure, which DFT may not use (12 atoms): 13 s on 4 vCPUs (AMD EPYC).", "r²SCAN single point, 12 runs (12 atoms): from 13 s (243 k-points, light settings) to 36 s (243 k-points, spin-polarised, light settings) on 4 vCPUs (AMD EPYC), summing to 5.2 min.", "r²SCAN relaxation (12 atoms, 243 k-points, 5 steps): 11 s on 16 vCPUs (AMD EPYC).", "r²SCAN single point with band energies (12 atoms, 243 k-points, bands at 139 k-points): 13 s on 16 vCPUs (AMD EPYC).", "r²SCAN single point with density of states (12 atoms, 144 k-points, 1,152-point k-mesh for the density of states): 11 s on 16 vCPUs (AMD EPYC).", "r²SCAN+SOC single point with density of states (12 atoms, 144 k-points, 1,152-point k-mesh for the density of states): 29 s on 16 vCPUs (AMD EPYC).", "Together these used 39 vCPU-minutes."]}}